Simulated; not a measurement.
{"formula": "RbAgRe2O8", "space_group": "C2/m", "property": "electric field gradients and quadrupole couplings", "method": {"name": "r²SCAN", "program": "dft", "known_error": "In our tests on 74 crystals, 83 quadrupole couplings of various elements lay typically 10% from the measured ones, and within 25% four times in five, though small ones can be far off."}, "notes": ["The gradients are for atoms at rest. Vzz is the tensor's principal value of largest size. A coupling is the size of eQVzz/h, for the isotope's tabulated quadrupole moment Q (Stone, IAEA, INDC(NDS)-0833, 2021). A site's number counts its element's sites in the structure's order. The gradients are calculated with harder PAW data than usual, which can change the gradients at elements other than Re by about a tenth.", "Spin–orbit coupling is left out, which can move the gradients at and beside Re. In our tests it moved some heavy elements' by next to nothing, and Bi's in Bi₂Se₃ by over half.", "The remaining notes are on the crystal's structure and ground state.", "r²SCAN puts Cu's and Ag's filled d levels too high, so such a compound's gap is typically 0.8 to 1.5 eV too narrow, and can close."], "caution": "Some of these results are doubtful; see the notes after them.", "values": {"sites": {"Rb": {"Vzz_1e21_V_per_m2": -4.74, "asymmetry": 0.76, "isotope": "87Rb", "quadrupole_coupling_size_MHz": 15.3, "highest_NQR_line_MHz": 8.36}, "Ag": {"Vzz_1e21_V_per_m2": -7.38, "asymmetry": 0.95}, "Re": {"Vzz_1e21_V_per_m2": -6.93, "asymmetry": 0.34, "Vzz_axis": "along a", "isotope": "187Re", "quadrupole_coupling_size_MHz": 325, "highest_NQR_line_MHz": 95.5}, "O1": {"Vzz_1e21_V_per_m2": 2.51, "asymmetry": 0.35, "isotope": "17O", "quadrupole_coupling_size_MHz": 1.56, "highest_NQR_line_MHz": 0.456}, "O2": {"Vzz_1e21_V_per_m2": 2.06, "asymmetry": 0.39, "isotope": "17O", "quadrupole_coupling_size_MHz": 1.28, "highest_NQR_line_MHz": 0.372}, "O3": {"Vzz_1e21_V_per_m2": 2.67, "asymmetry": 0.82, "isotope": "17O", "quadrupole_coupling_size_MHz": 1.65, "highest_NQR_line_MHz": 0.45}}}, "structure": {"cell": {"a": 10.642, "b": 5.812, "c": 7.234, "beta": 113.5}, "sites": [["Rb", "2a", 0, 0, 0], ["Ag", "2d", 0, 0.5, 0.5], ["Re", "4i", 0.2159, 0, 0.6794], ["O", "4i", 0.1601, 0, 0.4201], ["O", "4i", 0.3929, 0, 0.7854], ["O", "8j", 0.1516, 0.2416, 0.7532]], "relaxed_in": "r²SCAN", "starting_structure": "a calculated one from the Alexandria database"}, "ground_state": {"method": "r²SCAN", "program": "dft", "energy_above_hull_meV_per_atom": 39, "magnetic_order": "none"}, "notes_on_the_results": {"notes": ["By Löwdin's projections, Re's d orbitals hold 4.63 electrons, and dxy + dx²−y² − (dxz + dyz)/2 − dz² is −0.02, with z along the axis of Vzz. These counts move charge from anions to cations, so they compare only between sites with like neighbours, and to about 0.03 electron. A positive imbalance makes Vzz more positive, but uneven p orbitals, which aren't counted, often outweigh it.", "Where the asymmetry is near 1, Vzz's sign and axis say little.", "The remaining notes are on the crystal's structure and ground state.", "The crystal's relaxation moved far from the starting structure."]}, "run_times": {"this_property": ["r²SCAN single point with electric field gradients (12 atoms, 200 k-points, 800 eV cutoff): 77 s on 4 vCPUs (Intel Xeon).", "r²SCAN single point (12 atoms, 200 k-points): 37 s on 4 vCPUs (Intel Xeon).", "Together these used 7.6 vCPU-minutes."]}}